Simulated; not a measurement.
{"formula": "YMnTe3", "space_group": "P2_1/m", "property": "magnetic moments under pressure", "method": {"name": "r²SCAN+rVV10, from cells of slightly less and more volume with the shape and atoms relaxed, at 0 K", "program": "dft", "known_error": "In our tests of r²SCAN on three strongly magnetic metals, the net moment's fall with pressure was within 12% of the measured one in two of them, but three times too small in YFe₂, and in 29 crystals whose d ln m/d ln V was 1 or more, another meta-GGA found no magnetic order in half, and typically differed by a factor of two in the rest."}, "notes": ["The values leave out spin–orbit coupling.", "The remaining notes are on the crystal's structure and ground state.", "r²SCAN+rVV10 can give a metal moments that are too large, or that the real one lacks, and can choose the wrong order."], "values": {"log_moment_slope_with_log_volume": 0.49, "hydrostatic_bulk_modulus_GPa": 50.6}, "structure": {"cell": {"a": 7.858, "b": 4.198, "c": 8.562, "beta": 94.03}, "sites": [["Y", "2e", 0.1231, 0.25, 0.2852], ["Mn", "2e", 0.6466, 0.25, 0.1626], ["Te", "2e", 0.1214, 0.25, 0.9012], ["Te", "2e", 0.5982, 0.25, 0.8352], ["Te", "2e", 0.7764, 0.25, 0.4635]], "relaxed_in": "r²SCAN+rVV10", "starting_structure": "a calculated one from the Alexandria database"}, "ground_state": {"method": "r²SCAN+rVV10", "program": "dft", "energy_above_hull_meV_per_atom": 76, "magnetic_order": "ferromagnetic"}, "notes_on_the_results": {"notes": ["With 2% less and more volume (steps of 0.02 in ln V), and the shape and atoms relaxed, in the same magnetic order, the pressure changes by +1.06 and −0.97 GPa, which is a bulk modulus of 50.6 GPa. Each 1% of volume changes a by 0.50%, b by 0.32% and c by 0.18%, and the angles too.", "The integral of the spin density's size, which is 0.97 μB per atom, changes by −0.97% when squeezed and by +0.97% when stretched, so d ln m/d ln V is 0.49. The net moment changes by −0.002 and +0.002 μB per formula unit."]}, "run_times": {"this_property": ["r²SCAN+rVV10 relaxation in a fixed cell, 7 runs (10 atoms, 320 k-points, spin-polarised): from 51 s (4 steps) to 1.7 min (5 steps) on 16 vCPUs (Intel Xeon), summing to 8.9 min."]}}